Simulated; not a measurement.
{"formula": "Pd4Au5Zn2", "space_group": "P2/m", "property": "optical response and colour of a metal", "method": {"name": "r²SCAN", "program": "dft", "known_error": "In our tests on 21 metals, its reflectance near 633 nm missed the measured one by 4 percentage points in the median, but by 19 to 28 in copper, TiN and AuAl₂, and in an earlier test by 38 in VN."}, "notes": ["The spectrum is that of independent particles, without local fields or spin–orbit coupling. The free electrons' damping isn't calculated, but taken as 0.1 eV. The transitions between bands are smeared by 0.1 eV, and their lifetimes, which would smooth peaks and dips, are left out.", "A reflectance is a flat surface's at normal incidence, and the colour is that of its mirror reflection in daylight. They and ε are means over polarisations. The film is free-standing and has that mean ε, and the sunlight is AM1.5G. The sphere is far smaller than the wavelength, and a value for a range is a mean over photon energy.", "r²SCAN puts the filled d bands of Au too high, so any transitions from them begin too low, in a true metal by some tenths of an eV.", "The lowest plasmon is taken as the first energy at which ε₁ rises through zero with an ε₂ under 2, or under 5 if that zero is sharp."], "values": {"unscreened_plasma_energy_of_free_electrons_eV": 6.32, "least_unscreened_plasma_energy_over_polarisations_eV": 5.92, "polarisation_of_plasmon_and_onset": "in the direction in which the crystal conducts best", "lowest_plasmon_eV": null, "interband_onset_eV": null, "reflectance_percent": {"450 nm": 53, "550 nm": 57, "633 nm": 59, "650 nm": 59}, "permittivity_at_633_nm": {"ε1": -5.9, "ε2": 16}, "interband_ε2": {"0.5 eV": 51, "0.75 eV": 27, "1 eV": 19, "1.25 eV": 18, "1.5 eV": 16, "2 eV": 16, "3 eV": 10, "5 eV": 5.3}, "plasmonic_quality_−ε1/ε2_at_633_nm": 0.37, "colour_CIELAB": {"L*": 80, "a*": 0, "b*": 4, "C*": 4}, "sunlight_absorbed_by_an_opaque_piece_percent": 34, "daylight_through_a_10_nm_film_percent": 29, "width_of_hyperbolic_range_eV": 0.0, "absorption_of_a_small_sphere_in_water_um2_per_um3": {"400 to 700 nm": 20, "700 to 1350 nm": 5.7}, "mean_interband_ε2_from_800_to_2500_nm": 23}, "structure": {"cell": {"a": 7.018, "b": 2.86, "c": 8.816, "beta": 94.4}, "sites": [["Pd", "2m", 0.2663, 0, 0.5649], ["Pd", "2m", 0.3149, 0, 0.1271], ["Au", "1b", 0, 0.5, 0], ["Au", "2n", 0.0471, 0.5, 0.3229], ["Au", "2n", 0.3319, 0.5, 0.8482], ["Zn", "2n", 0.4234, 0.5, 0.3609]], "relaxed_in": "r²SCAN", "starting_structure": "a calculated one from the Alexandria database"}, "ground_state": {"method": "r²SCAN", "program": "dft", "energy_above_hull_meV_per_atom": 57, "magnetic_order": "none"}, "notes_on_the_results": {"notes": ["The free electrons' plasma energy is 6.32 eV (6.8 along b, 6.2 at 22° from c and 5.9 at 18° from a). The plasmon is given for light polarised in the direction in which the crystal conducts best. That polarisation's ε₁ first rises through zero at 5.75 eV, but with an ε₂ of 4.7 that is too damped to count as a plasmon. With such a loss a zero counts only if its width is under a fifth of its energy, and this one's width is 4.25 eV. That polarisation has no plasmon up to 24 eV.", "For light polarised in the direction in which the crystal conducts best, the ε₂ of the transitions between bands is already over 1 at 0.3 eV, the lowest energy that is looked at, so no onset is given.", "The absorption of a small sphere of it in water has no strong, clear peak between 0.5 and 5 eV, but rises to 79 μm² per μm³ by 5 eV. The sphere's plasmon needs ε₁ near −3.5 and a small ε₂.", "From 5.76 eV to 8 eV, the highest that is looked at, ε₁ is negative for one polarisation and positive for another. But to count as hyperbolic it has to be larger in size than ε₂ in both, and no such range is 0.05 eV wide. Within that stretch it comes nearest at 5.88 eV, where ε is −0.22 + 4.6i at 36° from a and 0.22 + 4.7i along b."]}, "run_times": {"this_property": ["r²SCAN single point with independent-particle optics (11 atoms, 320 k-points, 173 bands, k·p interpolation between the k-points): 82 s on 16 vCPUs (Intel Xeon)."]}}